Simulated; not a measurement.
{"formula": "Rb2HfBr4Cl2", "space_group": "C2/m", "property": "band gap", "method": {"name": "HSE06, without phonons or spin–orbit coupling, but for the values that name the coupling", "program": "dft"}, "notes": ["The change that spin–orbit coupling makes to the gap is from HSE06 made self-consistent with it."], "values": {"band_gap_eV": 4.35, "gap_type": "direct", "valence_top_at": "Γ", "conduction_bottom_at": "Γ", "least_direct_gap_eV": 4.35, "band_gap_with_spin_orbit_eV": 4.28, "least_direct_gap_with_spin_orbit_eV": 4.28}, "structure": {"cell": {"a": 12.588, "b": 7.437, "c": 7.541, "beta": 127.01}, "sites": [["Rb", "4i", 0.2486, 0, 0.7651], ["Hf", "2a", 0, 0, 0], ["Br", "8j", 0.0187, 0.2479, 0.2636], ["Cl", "4i", 0.2409, 0, 0.2076]], "relaxed_in": "r²SCAN+rVV10", "starting_structure": "a calculated one from the Alexandria database"}, "ground_state": {"method": "r²SCAN+rVV10", "program": "dft", "energy_above_hull_meV_per_atom": 1, "band_gap_eV": 3.58, "band_gap_with_spin_orbit_eV": 3.5, "magnetic_order": "none"}, "notes_on_the_results": {"on_the_method": {"known_error": "In our tests on ten ionic halides to which it gave 4 to 6 eV, HSE06 was 1.1 to 2.6 eV narrower than the measured band gap."}}, "run_times": {"this_property": ["HSE06 single point with band energies (9 atoms, 3×3×3 k-mesh, bands at 5 k-points): 18 s on 16 vCPUs (AMD EPYC).", "HSE06 single point (9 atoms, 16 k-points): 7 s on 16 vCPUs (AMD EPYC).", "HSE06+SOC single point (9 atoms, 16 k-points): 30 s on 16 vCPUs (AMD EPYC).", "Together these used 15 vCPU-minutes."]}}